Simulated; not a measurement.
{"formula": "MgHg3S4", "space_group": "P-43m", "property": "surface energy and band edges", "of": {"face": "(1 1 0)", "terminations": ["Hg2S2, with MgHgS2 at 2.06 Å beneath it as cut", "MgHgS2, with Hg2S2 at 2.06 Å beneath it as cut"]}, "method": {"name": "r²SCAN+rVV10 on a slab, with HSE06 for the band edges that are marked so", "program": "dft", "known_error": "In our tests on ten faces, ionisation energies were on average 0.4 eV off in HSE06 and 0.8 in r²SCAN, and up to 1.1 and 1.7 too low (MgO), and seven faces' affinities 0.3 and 0.4 eV off on average, and up to 0.9 and 1.2; the surface energy is untested."}, "notes": ["The cut breaks 6.2 Hg–S (2.55 Å) and 2.1 Mg–S (2.45 Å) bonds per nm², for the two new faces together.", "The slab's two sides differ, so its energy and stress are their means, and any pair of numbers is in the order of the terminations.", "The slab is bare and stoichiometric. A learned potential (PET-OMat) chose its cut and starting positions, from which r²SCAN+rVV10 relaxed it, with its middle held. A reconstruction may have been missed.", "The values leave out spin–orbit coupling.", "The remaining notes are on the crystal's structure and ground state.", "Without spin–orbit coupling, a narrow gap in r²SCAN+rVV10 of a compound of Sb, Te, Hg or Tl can be too wide as well as too narrow."], "values": {"mean_surface_energy_J_per_m2": 0.46, "ionisation_energy_eV": [6.25, 5.99], "electron_affinity_eV": [5.49, 5.22], "ionisation_energy_hse06_eV": [6.59, 6.33], "electron_affinity_hse06_eV": [5.23, 4.96], "mean_tensile_surface_stress_averaged_over_directions_N_per_m": 0.2, "outer_atoms_move_out_from_slab_middle_A": [{"S": 0.15, "Hg": -0.54}, {"Mg": -0.5, "Hg": -0.45, "S": 0.2}]}, "structure": {"cell": {"a": 5.83}, "sites": [["Mg", "1a", 0, 0, 0], ["Hg", "3c", 0, 0.5, 0.5], ["S", "4e", 0.2421, 0.2421, 0.2421]], "relaxed_in": "r²SCAN+rVV10", "starting_structure": "a calculated one from the Alexandria database", "slab": {"atoms": 40, "thickness_A": 20.6, "surface_cell": {"a": 5.83, "b": 8.24, "gamma": 90.0}}}, "ground_state": {"method": "r²SCAN+rVV10", "program": "dft", "energy_above_hull_meV_per_atom": 54, "magnetic_order": "none"}, "notes_on_the_results": {"notes": ["Another cut of this face gives 0.54 J/m²."]}, "run_times": {"this_property": ["The learned potential PET-OMat, first guess at the structure, which DFT may not use (8 atoms): 9 s on 4 vCPUs (AMD EPYC).", "The learned potential PET-OMat, screening and relaxations of candidate slabs, 2 runs (at most 128 atoms): 40 s (1 face) and 3.7 min (9 faces) on 16 vCPUs (AMD EPYC).", "r²SCAN+rVV10 relaxation in a fixed cell, 6 runs (cell with vacuum): from 50 s (24 atoms, 16 k-points, 3 steps) to 4.3 min (40 atoms, 12 k-points, 7 steps) on 16 vCPUs, summing to 14 min.", "r²SCAN+rVV10 single point, 7 runs (cell with vacuum): from 16 s (24 atoms, 25 k-points) to 2.1 min (40 atoms, 20 k-points) on 16 vCPUs, summing to 7.0 min.", "r²SCAN+rVV10 single point, 5 runs: from 7 s (8 atoms, 150 k-points) to 51 s (24 atoms, 6 k-points, cell with vacuum) on 4 vCPUs (AMD EPYC), summing to 2.5 min.", "r²SCAN+rVV10 single point with band energies, 3 runs (cell with vacuum): from 65 s (32 atoms, 25 k-points, bands at 20 k-points) to 4.8 min (40 atoms, 20 k-points, bands at 29 k-points) on 16 vCPUs (AMD EPYC), summing to 9.8 min.", "r²SCAN+rVV10 single point with band energies (8 atoms, 5×5×5 k-mesh, bands at 1 k-point): 7 s on 4 vCPUs (AMD EPYC).", "HSE06 single point, 4 runs: from 14 s (8 atoms, 5×5×5 k-mesh) to 6.6 min (24 atoms, 6 k-points, cell with vacuum) on 16 vCPUs (AMD EPYC), summing to 12 min.", "Together these used 13 vCPU-hours.", "These runs were for 3 cuts of its faces together."]}}